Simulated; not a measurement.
{"formula": "C13H11CdCl2NO5", "space_group": "P2_1", "property": "spin–orbit splittings at the band edges", "method": {"name": "r²SCAN with spin–orbit coupling", "program": "dft", "known_error": "In our tests on 11 semiconductors with no atom heavier than tellurium, r²SCAN's split-off energies were typically 5% under the measured ones (in Carrier and Wei, arXiv:cond-mat/0403409), while its gaps are usually too narrow, and its spin splittings have had only one test against measurement (Sakano et al., arXiv:1205.3005)."}, "notes": ["The bands, and so the gap, were made self-consistent with spin–orbit coupling, with no atom moved.", "Coordinates of k are in the reciprocal axes of the conventional cell.", "The remaining notes are on the crystal's structure and ground state.", "The gap in r²SCAN+rVV10 is typically 20 to 30% too narrow, by our tests."], "values": {"r²SCAN_gap_without_the_coupling_eV": 3.24, "r²SCAN_gap_with_the_coupling_eV": 3.24, "valence_top_at": "near k = (0.17, 0, 0.33)", "conduction_bottom_at": "zone-boundary point k = (0.5, 0, −0.5)", "valence_spin_splitting_meV": 3, "conduction_spin_splitting_meV": 0, "conduction_spin_splitting_coefficient_α_eV_Å": "under 0.05"}, "structure": {"cell": {"a": 7.793, "b": 6.932, "c": 13.344, "beta": 103.75}, "sites": [["N", "2a", 0.0196, 0.0109, 0.3473], ["H", "2a", 0.0558, 0.29, 0.3005], ["H", "2a", 0.0222, 0.2329, 0.6082], ["H", "2a", 0.1354, 0.0152, 0.4036], ["H", "2a", 0.0897, 0.9139, 0.125], ["H", "2a", 0.2195, 0.4414, 0.1104], ["H", "2a", 0.2374, 0.7924, 0.8268], ["H", "2a", 0.3188, 0.2126, 0.7304], ["H", "2a", 0.3365, 0.0906, 0.8855], ["H", "2a", 0.3971, 0.3299, 0.2487], ["H", "2a", 0.3714, 0.5524, 0.2476], ["H", "2a", 0.3709, 0.5871, 0.9912], ["Cd", "2a", 0.4909, 0.6944, 0.4961], ["C", "2a", 0.0252, 0.0044, 0.9178], ["C", "2a", 0.0323, 0.6672, 0.7117], ["C", "2a", 0.0782, 0.3506, 0.6587], ["C", "2a", 0.1931, 0.6649, 0.7816], ["C", "2a", 0.196, 0.0008, -0.0031], ["C", "2a", 0.2079, 0.9512, 0.0998], ["C", "2a", 0.241, 0.3428, 0.7271], ["C", "2a", 0.3015, 0.5022, 0.7895], ["C", "2a", 0.3478, 0.0523, 0.9653], ["C", "2a", 0.3713, 0.9552, 0.17], ["C", "2a", 0.3851, 0.9392, 0.2842], ["C", "2a", 0.4756, 0.5024, 0.8628], ["C", "2a", 0.4891, 0.552, 0.9656], ["O", "2a", 0.0158, 0.0562, 0.8292], ["O", "2a", 0.1126, 0.4443, 0.0488], ["O", "2a", 0.3856, 0.4429, 0.2039], ["O", "2a", 0.3781, 0.7758, 0.3239], ["O", "2a", 0.403, 0.0984, 0.3313], ["Cl", "2a", 0.2487, 0.4369, 0.4672], ["Cl", "2a", 0.2951, 0.9455, 0.5621]], "relaxed_in": "r²SCAN+rVV10", "starting_structure": "a measured one from the Crystallography Open Database"}, "ground_state": {"method": "r²SCAN+rVV10", "program": "dft", "energy_above_hull_meV_per_atom": 168, "magnetic_order": "none"}, "notes_on_the_results": {"notes": ["Without the coupling, neither edge is a threefold level that lies clear of the other bands, so no split-off energy is given.", "Spins at the valence edge: the band's two branches lie 2.9 meV apart. The edge lies 0.143 Å⁻¹ from the zone-boundary point k = (0, 0, 0.5), where time reversal makes them meet, and 14 meV higher than the band there. That is more than the splitting, so the edge has been moved by something else, and no linear coefficient describes it.", "Spins at the conduction edge: the band's two branches lie within 1 meV of each other. Near the zone-boundary point k = (0.5, 0, −0.5) they have no splitting that is linear in k, or one with a coefficient under 0.05 eV Å.", "The remaining notes are on the crystal's structure and ground state.", "Its volume ends 7% smaller than in the measured structure from which it began. The calculation leaves out thermal and zero-point expansion."]}, "run_times": {"this_property": ["r²SCAN single point, 2 runs (66 atoms): 14 s (18 k-points) and 36 s (60 k-points) on 16 vCPUs (AMD EPYC).", "r²SCAN single point with band energies, 4 runs (66 atoms, 18 k-points): from 21 s (bands at 10 k-points) to 57 s (bands at 68 k-points) on 16 vCPUs (AMD EPYC), summing to 2.6 min.", "r²SCAN+SOC single point with band energies (66 atoms, 18 k-points, with a search for the band edges over many further k-points): 4.7 min on 16 vCPUs (AMD EPYC).", "Together these used 2.1 vCPU-hours."]}}